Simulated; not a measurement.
{"formula": "Au2SnS3", "space_group": "Cmc2_1", "property": "Seebeck coefficient against doping and temperature", "of": {"carriers": "holes"}, "method": {"name": "Boltzmann equation at a constant relaxation time, on r²SCAN's bands with spin–orbit coupling and without rVV10", "program": "The DFT code and BoltzTraP2 26.3.1", "known_error": "In our only tests with gaps over 1 eV in r²SCAN, on three oxides and TiCoSb, whose gaps reach 2.2 eV, it fell short of all 14 measured coefficients, typically by a third."}, "notes": ["BoltzTraP2 interpolated the bands from 192 k-points that symmetry leaves distinct, and misses further points near the edges by about 1 meV.", "Each mass is that of one parabolic band with as many holes and the same conductivity or Seebeck coefficient.", "The values without an axis are for grains of all orientations side by side.", "While one sign of carrier conducts, the coefficient depends on how the relaxation time changes with energy, and not on its length. The second set of values has scattering in proportion to the density of states, which in doped crystals missed measurements by more, nearly always falling short, and sometimes had the wrong sign.", "The highest power factor is sought among the dopings of 10¹⁷ to 10²¹ per cm³ that give the coefficient the carriers' own sign, and leave the Fermi level within 0.5 eV of the gap.", "Doping only moves the Fermi level in the static crystal's bands, which is crude at 10²¹ per cm³. Phonon drag and polarons are left out, and whether the crystal can be so doped or so heated isn't calculated.", "The remaining notes are on the crystal's structure and ground state.", "The gap in r²SCAN+rVV10 is typically 20 to 30% too narrow, by our tests."], "caution": "Some of these results are doubtful; see the notes after them.", "structure": {"cell": {"a": 11.494, "b": 8.135, "c": 6.391}, "sites": [["Au", "8b", 0.1495, 0.0057, 0], ["Sn", "4a", 0, 0.3532, 0.3381], ["S", "4a", 0, 0.3658, 0.7202], ["S", "8b", 0.1757, 0.2013, 0.2564]], "relaxed_in": "r²SCAN+rVV10", "starting_structure": "a calculated one from the Alexandria database"}, "values": {"net_doping_per_cm3": [1e+18, 1e+19, 1e+20, 1e+21], "seebeck_coefficient_microvolt_per_K": {"300 K": [485, 290, 120, 35], "600 K": [582, 385, 198, 69], "900 K": [640, 446, 254, 102]}, "seebeck_coefficient_with_scattering_by_density_of_states_microvolt_per_K": {"300 K": [428, 236, 76, -11], "600 K": [518, 321, 136, 2], "900 K": [569, 373, 181, 25]}, "seebeck_coefficient_by_axis_microvolt_per_K": {"a": {"300 K": [477, 282, 110, 7], "600 K": [563, 366, 177, 27], "900 K": [610, 415, 221, 59]}, "b": {"300 K": [486, 290, 120, 15], "600 K": [577, 379, 191, 42], "900 K": [621, 432, 238, 79]}, "c": {"300 K": [489, 294, 124, 47], "600 K": [593, 396, 211, 85], "900 K": [658, 463, 272, 117]}}, "conductivity_over_relaxation_time_1e18_per_ohm_m_s": {"300 K": [0.031, 0.31, 2.9, 20], "600 K": [0.028, 0.28, 2.7, 19], "900 K": [0.024, 0.24, 2.3, 17]}, "conductivity_over_relaxation_time_by_axis_1e18_per_ohm_m_s": {"a": {"300 K": [0.029, 0.29, 2.6, 11], "600 K": [0.023, 0.23, 2.1, 9.9], "900 K": [0.018, 0.18, 1.6, 8.6]}, "b": {"300 K": [0.016, 0.16, 1.5, 8.8], "600 K": [0.014, 0.14, 1.3, 7.7], "900 K": [0.012, 0.12, 1.1, 6.8]}, "c": {"300 K": [0.049, 0.49, 4.8, 41], "600 K": [0.046, 0.46, 4.5, 38], "900 K": [0.043, 0.42, 4.2, 35]}}, "undoped_seebeck_coefficient_microvolt_per_K": {"900 K": -119}, "undoped_seebeck_coefficient_with_scattering_by_density_of_states_microvolt_per_K": {"900 K": 169}, "undoped_seebeck_coefficient_by_axis_microvolt_per_K": {"a": {"900 K": -132}, "b": {"900 K": -526}, "c": {"900 K": 175}}, "undoped_conductivity_over_relaxation_time_1e18_per_ohm_m_s": {"900 K": 0.002}, "undoped_conductivity_over_relaxation_time_by_axis_1e18_per_ohm_m_s": {"a": {"900 K": 0.0015}, "b": {"900 K": 0.0019}, "c": {"900 K": 0.0026}}, "undoped_carriers_of_each_sign_per_cm3": {"900 K": 3.7e+16}, "fermi_level_below_the_valence_band_top_eV": {"300 K": [-0.08, -0.02, 0.07, 0.29], "600 K": [-0.22, -0.1, 0.04, 0.27], "900 K": [-0.39, -0.21, -0.02, 0.25]}, "conductivity_mass_in_electron_masses": {"300 K": [0.9, 0.9, 0.96, 1.4], "600 K": [1.0, 1.0, 1.1, 1.5], "900 K": [1.2, 1.2, 1.2, 1.7]}, "seebeck_mass_in_electron_masses": {"300 K": [0.93, 0.94, 0.97, 1.2], "600 K": [0.99, 0.99, 1.0, 1.2], "900 K": [1.1, 1.1, 1.1, 1.2]}, "highest_power_factor_over_relaxation_time_1e10_W_per_m_K2_s": {"300 K": 4.2, "600 K": 12, "900 K": 19}, "doping_at_that_power_factor_per_cm3": {"300 K": 9e+19, "600 K": 3e+20, "900 K": 4e+20}, "seebeck_coefficient_at_that_power_factor_microvolt_per_K": {"300 K": 129, "600 K": 136, "900 K": 149}, "gap_of_these_bands_eV": 1.34}, "ground_state": {"method": "r²SCAN+rVV10", "program": "dft", "energy_above_hull_meV_per_atom": 94, "magnetic_order": "none"}, "notes_on_the_results": {"notes": ["The bands have a gap of 1.34 eV, against a gap of 1.41 eV without spin–orbit coupling.", "Within 0.3 eV of their top, the valence bands have maxima at Γ (one valley).", "The undoped values hang on the gap, and the coefficient above all on the assumption that electrons and holes have the same relaxation time. At 900 K the two sets disagree even in its sign, so the bands alone don't settle it. At 900 K they hold only for a perfect crystal, since a real one's defects can outnumber so few carriers. At 300 and 600 K the gap is too wide for the sums to give them.", "The remaining notes are on the crystal's structure and ground state.", "The crystal's relaxation moved far from the starting structure.", "Learned potentials relaxed some other structures of this formula and put them higher, and DFT didn't calculate them, so one may still be lower."]}, "run_times": {"this_property": ["r²SCAN single point, 2 runs (12 atoms): 11 s (36 k-points) and 27 s (144 k-points) on 4 vCPUs (AMD EPYC).", "r²SCAN single point with band energies, 5 runs (12 atoms, 36 k-points): from 13 s (bands at 7 k-points) to 29 s (bands at 56 k-points) on 4 vCPUs (AMD EPYC), summing to 88 s.", "r²SCAN+SOC single point with band energies, 3 runs (12 atoms, 36 k-points): from 36 s (bands at 79 k-points) to 1.9 min (bands at 109 k-points) on 16 vCPUs, summing to 3.1 min.", "BoltzTraP2, band interpolation and Boltzmann transport (12 atoms, 12 bands, 192 irreducible k-points): 4 s on 4 vCPUs (AMD EPYC).", "BoltzTraP2, band interpolation and search for valleys (12 atoms, 12 bands, 192 irreducible k-points): 2 s on 4 vCPUs (AMD EPYC).", "Together these used 59 vCPU-minutes."]}}